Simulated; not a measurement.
{"property": "energy of a planar fault", "host": "RuAl", "host_structure": "B2", "fault": "antiphase boundary on (1 1 0), with a shift of 1/2[1 -1 1]", "condition": "+3% of normal strain", "series": ["The antiphase boundary on (1 1 0), with a shift of 1/2[1 -1 1] in B2 RuAl, by normal strain"], "definition": "The energy is the excess over the perfect crystal, for each unit of the fault's area. As it relaxed, its two sides moved 0.5 Å sideways from the ideal structure's. The strain lies along the normal, with the plane's lattice held, and the crystal free to shear. Every functional's energy is at r²SCAN's constant normal stress, and counts the work done against that, which is most of the strain's effect, so their agreement on it says little.", "method": "r²SCAN, with plane waves and PAW, in a periodic cell of 22 atoms with no vacuum, and one fault in its 24 Å. Its structure was searched for in the unstrained neutral crystal. The learned potential PET-MAD relaxed 4 shaken starts, and 4 in cells doubled in the plane. r²SCAN relaxed the ideal structure, the potential's lowest and a shake of the best, with the atoms and the cell's third vector free. No atom was added or removed. The best was then shaken and relaxed again with the normal strain, so a quite different form that this favours would be missed. The plane waves faded out smoothly about a cutoff of 450 eV, with Gaussian smearing of 0.2 eV, and energies are taken to zero width. It was relaxed on 14×10×2 (generalised) k-points, and its energy is on 27×19×4 (generalised). The DFT code's search for lower electronic states ran on each final structure, and included magnetic ones. PBEsol, RPBE and LDA repeated it as single points on r²SCAN's structures, at 360, 360 and 360 eV. The structures were scaled by 0.998 for PBEsol, 1.013 for RPBE and 0.990 for LDA, which brings the pure host to that functional's own volume. There is no spin–orbit coupling, and no vibration or temperature. Neighbours are listed out to 3.15 Å, or to 1.22 times the nearest one's distance if that is more.", "known_errors": "This method missed its check against measurements. On 15 faults in eight ordered metals the median error was 41% (57 mJ/m²), 13 were too high, seven of them twofold or more, and only 52 of 75 pairs were in the right order. Cells half as long again moved 14 faults' energies by 1.2 mJ/m² (0.5%) on average, and at most by 9 (2.5%). A search with about three times the starts changed none of 19 boundaries drawn at random. A metal's expansion is an estimate, corrected by the finer mesh's stress and a guessed stiffness, and can differ by 0.05 Å from its relaxed structure's. The effect of strain or of carriers hasn't been checked against measurements.", "fault_energy_mJ_per_m2": {"r2SCAN": 411, "PBEsol": 401, "RPBE": 361, "LDA": 425}, "agreement": "The methods agree on the sign. They span 64, or 16% of their mean size.", "at_the_fault_r2SCAN": {"energy_for_each_cell_of_the_plane_meV": 323.1, "area_of_that_cell_ang2": 12.59, "on_the_coarser_mesh_mJ_per_m2": 406, "expansion_along_the_normal_ang": 0.21, "nearest_inequivalent_atoms": [{"element": "Ru", "height_ang": -5.43, "neighbours_ang": "4 Al at 2.583, 2 Al at 2.625, 2 Al at 2.632, 2 Ru at 2.983, 2 Ru at 3.028, 1 Ru at 3.033, 1 Ru at 3.038", "bader_charge_e": -2.1}, {"element": "Al", "height_ang": -5.43, "neighbours_ang": "4 Ru at 2.583, 4 Ru at 2.639, 2 Al at 2.983, 1 Al at 3.013, 1 Al at 3.021, 2 Al at 3.028", "bader_charge_e": 2.07}, {"element": "Al", "height_ang": -3.27, "neighbours_ang": "4 Ru at 2.583, 2 Ru at 2.625, 2 Ru at 2.745, 1 Al at 2.961, 2 Al at 2.983, 1 Al at 2.995, 1 Al at 3.013, 1 Al at 3.021", "bader_charge_e": 2.03}, {"element": "Ru", "height_ang": -3.25, "neighbours_ang": "2 Al at 2.561, 4 Al at 2.583, 2 Al at 2.639, 2 Ru at 2.983, 1 Ru at 3.029, 1 Ru at 3.038, 1 Ru at 3.096, 1 Ru at 3.122", "bader_charge_e": -2.24}, {"element": "Al", "height_ang": -1.17, "neighbours_ang": "2 Ru at 2.561, 2 Ru at 2.589, 2 Ru at 2.594, 1 Ru at 2.849, 1 Al at 2.961, 2 Al at 2.983, 2 Al at 2.988, 1 Al at 2.995", "bader_charge_e": 1.95}, {"element": "Ru", "height_ang": -0.97, "neighbours_ang": "2 Al at 2.589, 2 Al at 2.594, 2 Ru at 2.654, 2 Al at 2.745, 1 Al at 2.849, 2 Ru at 2.983, 1 Ru at 3.096, 1 Ru at 3.122", "bader_charge_e": -1.71}, {"element": "Ru", "height_ang": 1.17, "neighbours_ang": "2 Al at 2.589, 2 Al at 2.594, 2 Ru at 2.654, 2 Al at 2.745, 1 Al at 2.849, 2 Ru at 2.983, 1 Ru at 3.096, 1 Ru at 3.122", "bader_charge_e": -1.7}, {"element": "Al", "height_ang": 1.37, "neighbours_ang": "2 Ru at 2.561, 2 Ru at 2.589, 2 Ru at 2.594, 1 Ru at 2.849, 1 Al at 2.961, 2 Al at 2.983, 2 Al at 2.988, 1 Al at 2.995", "bader_charge_e": 1.94}, {"element": "Ru", "height_ang": 3.45, "neighbours_ang": "2 Al at 2.561, 4 Al at 2.583, 2 Al at 2.639, 2 Ru at 2.983, 1 Ru at 3.029, 1 Ru at 3.038, 1 Ru at 3.096, 1 Ru at 3.122", "bader_charge_e": -2.24}, {"element": "Al", "height_ang": 3.48, "neighbours_ang": "4 Ru at 2.583, 2 Ru at 2.625, 2 Ru at 2.745, 1 Al at 2.961, 2 Al at 2.983, 1 Al at 2.995, 1 Al at 3.013, 1 Al at 3.021", "bader_charge_e": 2.03}]}, "perfect_crystal_r2SCAN": {"space_group": "Pm-3m (221)", "unstrained_cell_to_which_the_indices_refer": {"a_ang": 2.983, "b_ang": 2.983, "c_ang": 2.983, "alpha": 90.0, "beta": 90.0, "gamma": 90.0}, "bulk_modulus_at_fixed_shape_and_sites_GPa": 220, "stress_xx_yy_zz_GPa_tension_positive": [4.2, 3.2, 10.4], "atoms": [{"element": "Ru", "neighbours_ang": "4 Al at 2.584, 4 Al at 2.635, 2 Ru at 2.983, 4 Ru at 3.028", "bader_charge_e": -2.06}, {"element": "Al", "neighbours_ang": "4 Ru at 2.584, 4 Ru at 2.635, 2 Al at 2.983, 4 Al at 3.028", "bader_charge_e": 2.06}]}, "structure_r2SCAN": {"space_group": "C2/m (12)", "cell_ang": [[2.983, 0.0, 0.0], [0.0, 4.219, 0.0], [-1.492, 0.523, 24.103]], "atoms_ang": ["Ru 0.009 1.832 0.962", "Al 1.501 -0.276 0.961", "Ru 0.009 -0.276 3.133", "Al 1.501 1.834 3.139", "Ru 0.009 1.838 5.308", "Al 1.501 -0.274 5.311", "Ru 0.009 -0.278 7.488", "Al 1.501 1.830 7.467", "Ru 0.009 1.850 9.772", "Al 1.501 -0.255 9.570", "Ru 1.501 2.341 11.912", "Al 0.009 0.228 12.114", "Ru 1.501 0.251 14.195", "Al 0.009 2.361 14.216", "Ru 1.501 2.354 16.375", "Al 0.009 0.246 16.372", "Ru 1.501 0.248 18.551", "Al 0.009 2.357 18.544", "Ru 1.501 2.359 20.721", "Al 0.009 0.249 20.722", "Ru 1.501 0.248 22.893", "Al 0.009 2.357 22.893"]}, "run_times": ["r²SCAN relaxation of the perfect crystal, in the DFT code (2 atoms): 15 s on 8 vCPUs (AMD EPYC).", "a search of a boundary's structures on the learned potential PET-MAD (22 atoms): 35 s on 16 vCPUs (Intel Xeon).", "r²SCAN relaxation of a fault, with single points of it and of the perfect crystal, in the DFT code (22 atoms): 581 s on 16 vCPUs (AMD EPYC).", "r²SCAN relaxation of a fault under its strain or carriers, with single points of it and of the perfect crystal, in the DFT code (22 atoms): 1,455 s on 16 vCPUs (Intel Xeon).", "PBEsol search for the perfect crystal's volume, in the DFT code (2 atoms): 6 s on 8 vCPUs (AMD EPYC).", "PBEsol single points on r²SCAN's structures, in the DFT code (22 atoms): 345 s on 16 vCPUs (AMD EPYC).", "RPBE search for the perfect crystal's volume, in the DFT code (2 atoms): 9 s on 8 vCPUs (AMD EPYC).", "RPBE single points on r²SCAN's structures, in the DFT code (22 atoms): 173 s on 16 vCPUs (AMD EPYC).", "LDA search for the perfect crystal's volume, in the DFT code (2 atoms): 6 s on 8 vCPUs (AMD EPYC).", "LDA single points on r²SCAN's structures, in the DFT code (22 atoms): 162 s on 16 vCPUs (AMD EPYC)."]}